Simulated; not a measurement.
{"formula": "SnTa2O6", "space_group": "C2/c", "property": "vacancy", "of": {"defect": "O vacancy", "site": ["O", "8f", 0.073, 0.08, 0.5945], "charge": 0}, "method": {"name": "r²SCAN supercell, relaxed in a fixed cell", "program": "dft", "known_error": "In 25 pure metals the vacancy's energy was 0.3 eV from the measured one on average and up to 1.1 eV off, and O's in twelve oxides 0.8 eV and up to 1.9; no alloy or metallic compound was checked, and of magnetic compounds only two oxides, whose O vacancies were 0.3 and 0.9 eV too high."}, "notes": ["It is in a supercell of 72 atoms that repeats every 10.4 Å.", "In the compound the chemical potential of O is at most its element's, and wherever it is lower, the vacancy costs less by as much.", "Only the neutral defect was calculated, though in a crystal with a gap a charged one may cost less.", "An element's sites are numbered in the order in which the structure lists them.", "The values leave out spin–orbit coupling.", "The remaining notes are on the crystal's structure and ground state.", "The gap in r²SCAN is typically 20 to 30% too narrow, by our tests."], "values": {"formation_energy_with_its_atom_put_in_its_element_eV": 5.54, "the_same_with_no_atom_moved_eV": 5.96, "element_as": "O₂ molecules", "change_of_net_moment_muB": 0.0}, "structure": {"cell": {"a": 17.264, "b": 4.87, "c": 5.556, "beta": 91.38}, "sites": [["Sn", "4e", 0, 0.2289, 0.25], ["Ta", "8f", 0.1699, 0.2434, 0.6635], ["O", "8f", 0.073, 0.08, 0.5945], ["O", "8f", 0.1442, 0.4594, 0.9279], ["O", "8f", 0.2188, 0.062, 0.3515]], "relaxed_in": "r²SCAN", "starting_structure": "a calculated one from the Materials Project"}, "ground_state": {"method": "r²SCAN", "program": "dft", "energy_above_hull_meV_per_atom": 0, "magnetic_order": "none"}, "notes_on_the_results": {"notes": ["Of the sites that DFT relaxed, the cheapest is O1.", "Relaxing moves the nearest atoms: 1 Ta by 0.16 Å outwards; 1 Sn by 0.31 Å inwards.", "The crystal's gap in r²SCAN is 2.45 eV, and the vacancy leaves 2.0 electrons in it, about 1.1 eV above the valence band.", "A learned potential (PET-OMat) gave DFT its first guesses. It also pushed the atoms around this vacancy to look for other minima, and the lowest that it reached in that way led DFT to the same energy as another starting structure. From the undistorted crystal, DFT reached the same energy. Also relaxed: O2, 1.03 eV higher (its largest move is O's 0.23 Å and its highest filled level lies about 1.2 eV above the valence band); O3, 1.28 eV higher (its largest move is O's 0.08 Å and its highest filled level lies about 1.2 eV above the valence band).", "The remaining notes are on the crystal's structure and ground state.", "The crystal's relaxation began in space group Cc with 18 atoms in the primitive cell, and ended within 0.03 Å of the higher symmetry of space group C2/c."]}, "run_times": {"this_property": ["The learned potential PET-OMat, relaxations of a supercell with a vacancy (71 atoms, 3 defect positions): 50 s on 16 vCPUs (Intel Xeon).", "r²SCAN relaxation in a fixed cell, 6 runs (8 k-points): from 68 s (72 atoms, 4 steps) to 5.0 min (71 atoms, 13 steps) on 16 vCPUs (AMD EPYC), summing to 24 min.", "r²SCAN single point, 14 runs (71 atoms): from 27 s (8 k-points) to 4.2 min (8 k-points, spin-polarised) on 16 vCPUs, summing to 28 min.", "r²SCAN single point, 2 runs (18 atoms): 9 s (32 k-points) and 21 s (108 k-points) on 4 vCPUs (AMD EPYC).", "Together these used 14 vCPU-hours.", "Its runs, timed or not, include those on the perfect crystal, but not any shared ones behind its element's energy."]}}